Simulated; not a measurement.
{"formula": "La2PdSi", "space_group": "Amm2", "property": "optical response and colour of a metal", "method": {"name": "r²SCAN", "program": "dft", "known_error": "In our tests on 21 metals, its reflectance near 633 nm missed the measured one by 4 percentage points in the median, but by 19 to 28 in copper, TiN and AuAl₂, and in an earlier test by 38 in VN."}, "notes": ["The spectrum is that of independent particles, without local fields or spin–orbit coupling. The free electrons' damping isn't calculated, but taken as 0.1 eV. The transitions between bands are smeared by 0.1 eV, and their lifetimes, which would smooth peaks and dips, are left out.", "A reflectance is a flat surface's at normal incidence, and the colour is that of its mirror reflection in daylight. They and ε are means over polarisations. The film is free-standing and has that mean ε, and the sunlight is AM1.5G. The sphere is far smaller than the wavelength, and a value for a range is a mean over photon energy.", "r²SCAN misplaces the f levels of La, so the transitions from or to them are unreliable.", "The lowest plasmon is taken as the first energy at which ε₁ rises through zero with an ε₂ under 2, or under 5 if that zero is sharp. The strongest peak of energy loss can lie far higher. Over 8 eV ε₁ often grazes zero, so the plasmon can be many eV wide, and another zero could have counted. Its energy hasn't been tested against measurement."], "caution": "The crystal's structure or ground state is in some doubt; see the notes after the results.", "structure": {"cell": {"a": 4.377, "b": 4.259, "c": 11.287}, "sites": [["La", "2a", 0, 0, 0], ["La", "2b", 0.5, 0, 0.2743], ["Pd", "2a", 0, 0, 0.7064], ["Si", "2b", 0.5, 0, 0.566]], "relaxed_in": "r²SCAN", "starting_structure": "a calculated one from the Alexandria database"}, "values": {"unscreened_plasma_energy_of_free_electrons_eV": 1.75, "least_unscreened_plasma_energy_over_polarisations_eV": 1.27, "polarisation_of_plasmon_and_onset": "along b", "lowest_plasmon_eV": 12.53, "interband_onset_eV": null, "reflectance_percent": {"450 nm": 43, "550 nm": 49, "633 nm": 50, "650 nm": 51}, "permittivity_at_633_nm": {"ε1": 0.22, "ε2": 16}, "interband_ε2": {"0.5 eV": 52, "0.75 eV": 50, "1 eV": 35, "1.25 eV": 30, "1.5 eV": 24, "2 eV": 16, "3 eV": 11, "5 eV": 7.6}, "colour_CIELAB": {"L*": 75, "a*": 1, "b*": 5, "C*": 5}, "sunlight_absorbed_by_an_opaque_piece_percent": 46, "daylight_through_a_10_nm_film_percent": 31, "width_of_hyperbolic_range_eV": 0.0, "absorption_of_a_small_sphere_in_water_um2_per_um3": {"400 to 700 nm": 19, "700 to 1350 nm": 5.5}, "mean_interband_ε2_from_800_to_2500_nm": 38}, "ground_state": {"method": "r²SCAN", "program": "dft", "energy_above_hull_meV_per_atom": 25, "magnetic_order": "none"}, "notes_on_the_results": {"notes": ["The free electrons' plasma energy is 1.75 eV (1.7 along a, 2.2 along b and 1.3 along c). The plasmon is given for light polarised along b, where the crystal conducts best. That polarisation's ε₁ first rises through zero at 0.21 eV, but with an ε₂ of 96 that is too damped to count as a plasmon. The lowest zero that is sharp, or has little loss, is the plasmon at 12.53 eV.", "Up to 8 eV, the mean ε₂ of the transitions between bands has local peaks of 63 at 0.6 eV and 8.1 at 5.3 eV. For light polarised along b, the ε₂ of the transitions between bands is already over 1 at 0.3 eV, the lowest energy that is looked at, so no onset is given. A clear window, in which it stays under 1 just above the plasmon, is looked for only where the plasmon lies under 5 eV.", "At 633 nm, by axis, ε is −1.5 + 13i along a, −0.11 + 16i along b and 2.3 + 19i along c.", "Between 0.5 and 5 eV, a small sphere of it in water absorbs with its most prominent peak at 4.48 eV, where its cross-section for each volume is 66 μm² per μm³ and ε is −1.8 + 5.2i for the polarisation that absorbs most. The sphere's plasmon needs ε₁ near −3.5 and a small ε₂.", "From 2.22 eV to 2.87 eV, ε₁ is negative for one polarisation and positive for another, and that is the widest of several such stretches. But to count as hyperbolic it has to be larger in size than ε₂ in both, and no such range is 0.05 eV wide. Within that stretch it comes nearest at 2.40 eV, where ε is 2.3 + 12i along a, 0.23 + 11i along b and −2.9 + 14i along c.", "The remaining notes are on the crystal's structure and ground state.", "Learned potentials relaxed some other structures of this formula and put them higher, and DFT didn't calculate them, so one may still be lower."]}, "run_times": {"this_property": ["r²SCAN single point with independent-particle optics (4 atoms, 560 k-points, 140-point k-mesh for the optics, 82 bands, k·p interpolation between the k-points): 60 s on 4 vCPUs (AMD EPYC)."]}}